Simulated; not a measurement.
{"formula": "Ba5Sr4In4", "space_group": "I4/m", "property": "surface energy and work function", "of": {"face": "(1 0 0)", "termination": "half a plane of Ba, with BaSrIn at 1.51 Å beneath it as cut"}, "method": {"name": "r²SCAN on a slab", "program": "dft", "known_error": "In our r²SCAN tests on four faces of Fe and Ni, work functions were 0.25 to 1.0 eV too low, and Fe's mean surface energy matched measurement; other magnets' are untested."}, "notes": ["The slab was started in the crystal's magnetic order, and no other was tried at the face.", "The surface stress is rough: in our test on one face of a metal, it went from 0.8 to 1.9 N/m with the mesh and the thickness.", "The cut leaves half of one plane on each side, and a face that ends in a whole plane can have very different values.", "The cut breaks 7.3 Ba–Sr (4.20 to 4.27 Å), 4.9 Ba–Ba (4.47 Å), 4.9 Ba–In (3.56 to 3.58 Å), 4.9 Sr–In (4.25 Å) and 2.4 Sr–Sr (4.21 Å) bonds per nm², for the two new faces together.", "The slab is bare and stoichiometric. A learned potential (PET-OMat) chose its cut and starting positions, from which r²SCAN relaxed it, with its middle held. A reconstruction may have been missed, and no other thickness was tried."], "caution": "The crystal's structure or ground state is in some doubt; see the notes after the results.", "values": {"surface_energy_J_per_m2": 0.43, "work_function_eV": 2.39, "tensile_surface_stress_averaged_over_directions_N_per_m": 0.3, "outer_atoms_move_out_from_slab_middle_A": {"Ba": -0.01}}, "structure": {"cell": {"a": 13.822, "c": 5.928}, "sites": [["Ba", "2a", 0, 0, 0], ["Ba", "8h", 0.1149, 0.3733, 0], ["Sr", "8h", 0.3143, 0.6095, 0], ["In", "8h", 0.1042, 0.7627, 0]], "relaxed_in": "r²SCAN", "starting_structure": "a calculated one, made by putting other elements into a structure from the Materials Project or the Crystallography Open Database and relaxing it with the learned potential PET-OMat", "slab": {"atoms": 52, "thickness_A": 13.8, "surface_cell": {"a": 5.93, "b": 27.64, "gamma": 90.0}}}, "ground_state": {"method": "r²SCAN", "program": "dft", "energy_above_hull_meV_per_atom": 21, "magnetic_order": "ferromagnetic", "kind_of_order_is_decided_in_this_method": false}, "notes_on_the_results": {"notes": ["Another cut of this face gives 0.42 J/m², as the mean of its two sides.", "The remaining notes are on the crystal's structure and ground state.", "The magnetic order is undecided, since a rougher run with opposed spins, which are slight within the atomic spheres, ended near or below parallel spins and wasn't followed up. DFT often gives a metal weak moments that the real one lacks, so this one's may not be real."]}, "run_times": {"this_property": ["The learned potential PET-OMat, first guess at the structure, which DFT may not use (13 atoms): 15 s on 4 vCPUs (Intel Xeon).", "The learned potential PET-OMat, screening and relaxations of candidate slabs, 3 runs (at most 96 atoms): from 47 s (1 face) to 3.2 min (13 faces) on 16 vCPUs (AMD EPYC), summing to 5.2 min.", "r²SCAN relaxation in a fixed cell, 6 runs (spin-polarised, cell with vacuum): from 5.8 min (26 atoms, 28 k-points, 5 steps) to 21 min (26 atoms, 28 k-points, 7 steps) on 16 vCPUs, summing to 84 min.", "r²SCAN single point, 10 runs (spin-polarised): from 2.6 min (13 atoms, 400 k-points) to 27 min (26 atoms, 60 k-points, cell with vacuum) on 16 vCPUs (Intel Xeon), summing to 1.9 h.", "Together these used 54 vCPU-hours.", "These runs were for 6 cuts of its faces together."]}}